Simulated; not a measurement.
{"formula": "Sc5MgPd6", "space_group": "Immm", "property": "plasma frequency and Fermi velocity", "method": {"name": "r²SCAN", "program": "The DFT code and BoltzTraP2 26.3.1", "known_error": "In our tests on 28 metals, its plasma frequencies missed the measured ones by 13% in the median and were mostly too high, most of all in the magnets Fe and FeSn, at 1.7 and 2.6 times the measured."}, "notes": ["BoltzTraP2 interpolated the bands from 8410 irreducible k-points. The sums over the Fermi surface are at 300 K, without spin–orbit coupling. The plasma frequency is Drude's, unscreened. All electrons are taken to have one mean free path λ, which isn't calculated. Correlations that make electrons heavier are left out."], "values": {"plasma_frequency_eV": 4.96, "rms_fermi_velocity_1e5_m_per_s": 5.37, "resistivity_times_mean_free_path_1e-16_ohm_m2": 11.5, "lowest_plasma_frequency_eV": 4.6, "highest_plasma_frequency_eV": 5.6, "resistivity_times_mean_free_path_along_best_axis_1e-16_ohm_m2": 9.45, "resistivity_times_mean_free_path_along_worst_axis_1e-16_ohm_m2": 13.2}, "structure": {"cell": {"a": 4.645, "b": 6.525, "c": 13.913}, "sites": [["Sc", "2a", 0, 0, 0], ["Sc", "4i", 0, 0, 0.3382], ["Sc", "4j", 0.5, 0, 0.1675], ["Mg", "2d", 0.5, 0, 0.5], ["Pd", "4h", 0, 0.2588, 0.5], ["Pd", "8l", 0, 0.2463, 0.1695]], "relaxed_in": "r²SCAN", "starting_structure": "a calculated one from the Alexandria database"}, "ground_state": {"method": "r²SCAN", "program": "dft", "energy_above_hull_meV_per_atom": 0, "magnetic_order": "none"}, "notes_on_the_results": {"notes": ["The plasma frequency is 5.60 eV along b, 4.61 along c and 4.60 along a, with a root mean square of 4.96. On their own k-mesh, these sums have 0.57 states per eV and atom at the Fermi level.", "The resistivity times λ is 9.45 × 10⁻¹⁶ Ω m² along b, 12.6 along c and 13.2 along a, with a harmonic mean of 11.5."]}, "run_times": {"this_property": ["r²SCAN single point with band energies, 22 runs (12 atoms, 192 k-points): from 11 s (bands at 66 k-points) to 47 s (bands at 934 k-points) on 16 vCPUs (AMD EPYC), summing to 10 min.", "BoltzTraP2, band interpolation and Boltzmann transport, 5 runs (12 atoms): from 6 s (7 bands, 66 irreducible k-points) to 45 s (8 bands, 2,800 irreducible k-points) on 4 vCPUs (AMD EPYC), summing to 75 s.", "BoltzTraP2, band interpolation and Boltzmann transport (12 atoms, 8 bands, 8,410 irreducible k-points): 3.5 min on 32 vCPUs (Intel Xeon).", "Together these used 4.7 vCPU-hours."]}}